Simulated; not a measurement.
{"formula": "Na3Y2ScTe6", "space_group": "C2/m", "property": "electric field gradients and quadrupole couplings", "method": {"name": "r²SCAN+rVV10", "program": "dft", "known_error": "In our tests on 74 crystals, 83 quadrupole couplings of various elements lay typically 10% from the measured ones, and within 25% four times in five, though small ones can be far off."}, "notes": ["The gradients are for atoms at rest. Vzz is the tensor's principal value of largest size. A coupling is the size of eQVzz/h, for the isotope's tabulated quadrupole moment Q (Stone, IAEA, INDC(NDS)-0833, 2021). A site's number counts its element's sites in the structure's order.", "Spin–orbit coupling is left out, which can move the gradients at and beside Te. In our tests it moved some heavy elements' by next to nothing, and Bi's in Bi₂Se₃ by over half.", "The remaining notes are on the crystal's structure and ground state.", "The gap in r²SCAN+rVV10 is typically 20 to 30% too narrow, by our tests.", "With spin–orbit coupling a gap in r²SCAN+rVV10 is usually too narrow, so it needn't be nearer the real one than the gap without."], "structure": {"cell": {"a": 7.511, "b": 13.015, "c": 7.834, "beta": 108.65}, "sites": [["Na", "2a", 0, 0, 0], ["Na", "4g", 0, 0.3297, 0], ["Y", "4h", 0, 0.1661, 0.5], ["Sc", "2d", 0, 0.5, 0.5], ["Te", "4i", 0.2555, 0, 0.7316], ["Te", "8j", 0.238, 0.3388, 0.7313]], "relaxed_in": "r²SCAN+rVV10", "starting_structure": "a calculated one from the Alexandria database"}, "values": {"sites": {"Na1": {"Vzz_1e21_V_per_m2": 0.24, "asymmetry": 0.48, "Vzz_axis": "towards a neighbouring Te", "isotope": "23Na", "quadrupole_coupling_size_MHz": 0.612, "highest_NQR_line_MHz": 0.317}, "Na2": {"Vzz_1e21_V_per_m2": -0.143, "asymmetry": 0.2, "Vzz_axis": "at 14° to its shortest bond (to Te)", "isotope": "23Na", "quadrupole_coupling_size_MHz": 0.361, "highest_NQR_line_MHz": 0.182}, "Y": {"Vzz_1e21_V_per_m2": -0.103, "asymmetry": 0.67}, "Sc": {"Vzz_1e21_V_per_m2": -0.44, "asymmetry": 0.16, "isotope": "45Sc", "quadrupole_coupling_size_MHz": 2.33, "highest_NQR_line_MHz": 0.499}, "Te1": {"Vzz_1e21_V_per_m2": 4.14, "asymmetry": 0.08}, "Te2": {"Vzz_1e21_V_per_m2": 4.01, "asymmetry": 0.04}}}, "ground_state": {"method": "r²SCAN+rVV10", "program": "dft", "energy_above_hull_meV_per_atom": 5, "magnetic_order": "none"}, "run_times": {"this_property": ["r²SCAN+rVV10 single point with electric field gradients (12 atoms, 108 k-points): 8 s on 16 vCPUs (AMD EPYC)."]}}